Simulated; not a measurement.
{"formula": "K3Mn2O8", "space_group": "R-3m", "property": "magnetic ground state among collinear orders", "method": {"name": "r²SCAN", "program": "dft", "known_error": "On oxides and halides that come out as metals without a U in our tests, it told rightly whether a magnet has a net moment or is an antiferromagnet in 25 of 44, and gave moments to 32 of 38 that have no magnetic order. Its competing phases and elements may have used any of our builds. Put on one zero, their energies agreed within 0.13 meV per atom in nine of ten, but about one magnetic run in fifty ended in another state."}, "notes": ["The moments are spins alone, and a site's is that within a sphere whose radius is about 0.4 of its atom's shortest bond.", "The polarisation is averaged over about 0.1 eV.", "Without a U, r²SCAN can turn an insulating oxide or halide with moments into a metal.", "r²SCAN can give a metal moments that are too large, or that the real one lacks, and can choose the wrong order."], "caution": "Some of these results are doubtful; see the notes after them.", "structure": {"cell": {"a": 5.716, "c": 21.188}, "sites": [["K", "3a", 0, 0, 0], ["K", "6c", 0, 0, 0.2036], ["Mn", "6c", 0, 0, 0.4076], ["O", "6c", 0, 0, 0.3317], ["O", "18h", 0.1537, 0.8463, 0.5664]], "relaxed_in": "r²SCAN", "starting_structure": "a calculated one from the Materials Project"}, "values": {"magnetic_order": "ferromagnetic", "kind_of_order_is_decided_in_this_method": false, "net_moment_μB_per_formula_unit": 1.0, "magnetisation_T": 0.058, "site_moments_μB": {"Mn": 0.42}, "spin_polarisation_at_fermi_level_percent": 100, "whole_band_gap_of_the_insulating_spin_eV": 2.56, "list_of_orders": [{"order": "parallel spins", "energy_meV_per_magnetic_atom": 0}, {"order": "spins opposed in none of the Mn–Mn pairs at 3.91 Å and 1/3 at 4.56 Å", "energy_meV_per_magnetic_atom": 3.8}, {"order": "spins opposed in none of the Mn–Mn pairs at 3.91 Å and 2/3 at 4.56 Å", "energy_meV_per_magnetic_atom": 4.5}, {"order": "spins opposed in none of the Mn–Mn pairs at 3.91 Å and all at 4.56 Å", "energy_meV_per_magnetic_atom": 5.4}, {"order": "spins opposed in all of the Mn–Mn pairs at 3.91 Å and none at 4.56 Å", "energy_meV_per_magnetic_atom": 23}]}, "ground_state": {"method": "r²SCAN", "program": "dft", "energy_above_hull_meV_per_atom": 0}, "notes_on_the_results": {"notes": ["By their coarse meshes of k-points, the list's energies can be several meV off.", "The magnetic order is undecided, since the lowest states are too close to rank with confidence. One of them has opposed spins and no net moment, and the values are for another.", "This is the lowest state found from 24 collinear starts. The list's distances and energies, per Mn, are from rougher runs with fewer k-points, on one structure close to the final one. With the two compared states relaxed and with the full k-points, the best other state lies 3.6 meV per Mn higher. The list leaves out further states, from +33 up.", "It is a half-metal, with its gap in the minority spin."]}}